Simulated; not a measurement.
{"formula": "InTaO3", "space_group": "C2/m", "property": "Seebeck coefficient against doping and temperature", "of": {"carriers": "holes"}, "method": {"name": "Boltzmann equation at a constant relaxation time, on HSE06's bands with spin–orbit coupling, as our own script fitted them to its levels and r²SCAN's", "program": "The DFT code and BoltzTraP2 26.3.1", "known_error": "In our only tests with gaps over 1 eV in r²SCAN, on three oxides and TiCoSb, whose gaps reach 2.2 eV, it fell short of all 14 measured coefficients, typically by a third. Our checks add no k-points between the lines that a note describes, so a value can occasionally be off by several times what they show, above all where many bands cross near an edge, as in a supercell."}, "notes": ["Each mass is that of one parabolic band with as many holes and the same conductivity or Seebeck coefficient.", "The values without an axis are for grains of all orientations side by side. In so low a symmetry the axes are the conductivity's principal ones, which are found anew at each doping and temperature.", "While one sign of carrier conducts, the coefficient depends on how the relaxation time changes with energy, and not on its length. The second set of values has scattering in proportion to the density of states, which in doped crystals missed measurements by more, nearly always falling short, and sometimes had the wrong sign.", "The highest power factor is sought among the dopings of 10¹⁷ to 10²¹ per cm³ that give the coefficient the carriers' own sign, and leave the Fermi level within 0.5 eV of the gap.", "Doping only moves the Fermi level in the static crystal's bands, which is crude at 10²¹ per cm³. Phonon drag and polarons are left out, and whether the crystal can be so doped or so heated isn't calculated.", "The remaining notes are on the crystal's structure and ground state.", "The gap of an oxide of Zn, Cd, In or tetravalent Sn in r²SCAN is often half the real one."], "values": {"net_doping_per_cm3": [1e+18, 1e+19, 1e+20, 1e+21], "seebeck_coefficient_microvolt_per_K": {"300 K": [675, 477, 282, 102], "600 K": [736, 538, 339, 139], "900 K": [760, 561, 362, 159]}, "seebeck_coefficient_with_scattering_by_density_of_states_microvolt_per_K": {"300 K": [622, 424, 238, 113], "600 K": [745, 547, 352, 174], "900 K": [789, 591, 393, 198]}, "seebeck_coefficient_by_axis_microvolt_per_K": {"best conducting": {"300 K": [686, 488, 292, 108], "600 K": [744, 545, 347, 145], "900 K": [766, 567, 368, 165]}, "second": {"300 K": [664, 466, 272, 90], "600 K": [726, 528, 330, 132], "900 K": [752, 553, 355, 153]}, "third": {"300 K": [646, 448, 255, 86], "600 K": [713, 514, 317, 119], "900 K": [736, 537, 338, 134]}}, "conductivity_over_relaxation_time_1e18_per_ohm_m_s": {"300 K": [0.014, 0.14, 1.4, 12], "600 K": [0.012, 0.12, 1.2, 11], "900 K": [0.011, 0.11, 1.1, 10]}, "conductivity_over_relaxation_time_by_axis_1e18_per_ohm_m_s": {"best conducting": {"300 K": [0.024, 0.24, 2.4, 23], "600 K": [0.023, 0.23, 2.3, 22], "900 K": [0.022, 0.22, 2.1, 21]}, "second": {"300 K": [0.013, 0.13, 1.3, 11], "600 K": [0.011, 0.11, 1.0, 9.3], "900 K": [0.0093, 0.093, 0.93, 8.5]}, "third": {"300 K": [0.0042, 0.042, 0.39, 2.9], "600 K": [0.003, 0.03, 0.29, 2.4], "900 K": [0.0025, 0.025, 0.24, 2.1]}}, "fermi_level_below_the_valence_band_top_eV": {"300 K": [-0.14, -0.08, -0.01, 0.08], "600 K": [-0.33, -0.21, -0.09, 0.06], "900 K": [-0.53, -0.35, -0.17, 0.04]}, "conductivity_mass_in_electron_masses": {"300 K": [2.0, 2.0, 2.1, 2.3], "600 K": [2.3, 2.3, 2.4, 2.5], "900 K": [2.5, 2.5, 2.5, 2.7]}, "seebeck_mass_in_electron_masses": {"300 K": [4.1, 4.1, 4.1, 3.7], "600 K": [3.3, 3.3, 3.2, 2.8], "900 K": [2.6, 2.6, 2.6, 2.2]}, "highest_power_factor_over_relaxation_time_1e10_W_per_m_K2_s": {"300 K": 15, "600 K": 24, "900 K": 27}, "doping_at_that_power_factor_per_cm3": {"300 K": 4e+20, "600 K": 6e+20, "900 K": 7e+20}, "seebeck_coefficient_at_that_power_factor_microvolt_per_K": {"300 K": 162, "600 K": 184, "900 K": 187}, "gap_of_these_bands_eV": 2.41}, "structure": {"cell": {"a": 9.548, "b": 8.367, "c": 8.643, "beta": 100.04}, "sites": [["In", "4g", 0, 0.2198, 0], ["In", "4i", 0.2623, 0, 0.7555], ["Ta", "4h", 0, 0.2975, 0.5], ["Ta", "4i", 0.233, 0, 0.3143], ["O", "4i", 0.125, 0, 0.1135], ["O", "4i", 0.3793, 0, 0.5507], ["O", "8j", 0.1166, 0.1585, 0.41], ["O", "8j", 0.132, 0.3294, 0.7024]], "relaxed_in": "r²SCAN", "starting_structure": "a calculated one from the Open Quantum Materials Database"}, "ground_state": {"method": "r²SCAN", "program": "dft", "energy_above_hull_meV_per_atom": 79, "magnetic_order": "none"}, "notes_on_the_results": {"notes": ["The bands are r²SCAN's, corrected by a fit to HSE06's own levels at 36 k-points. Near the edges the fit misses a point that is left out of it by about 4 meV, on average.", "The bands have a gap of 2.41 eV, against a gap of 2.02 eV in r²SCAN with spin–orbit coupling.", "Within 0.3 eV of their top, the valence bands have maxima at a point near k = (0, 0.23, 0.5) (2 valleys). Here k is in the reciprocal axes of the conventional cell. Valleys with a barrier of under 15 meV between them count as one. Where two bands cross, the interpolation can make the crossing look like a valley.", "The sums count the calculated bands' states within 1.2 eV of the band edges, with BoltzTraP2's limit on the Fermi function's argument (fd._FD_XMAX) set to 60. For the second set, our script finds the mean squared velocity at each energy in bins of 0.005 meV, on up to eight randomly shifted k-meshes.", "BoltzTraP2 interpolated the bands from 709 k-points that symmetry leaves distinct, and misses further points near the edges by about 1 meV. The crystal's lattice planes lie up to 8.5 Å apart, so each k-point near a band edge was put on a line of 16 across the zone, at right angles to those planes. As a check, the sums were repeated with lines of half as many, and with a Fourier series that is smoother from one line to the next, each time with other random shifts. That changes the given tables of Seebeck coefficients and conductivities by 1% or less, with a coefficient's size taken as at least 86 μV/K and at most 500."]}, "run_times": {"this_property": ["r²SCAN+SOC single point with band energies, 8 runs (20 atoms, 30 k-points): from 10 s (bands at 11 k-points) to 51 s (bands at 70 k-points) on 16 vCPUs (AMD EPYC), summing to 4.3 min.", "Gaussian-process model of a hybrid's correction to the bands, 3 runs: 2 s each on 4 vCPUs (AMD EPYC), summing to 6 s.", "HSE06+SOC single point with band energies, 3 runs (20 atoms, 12 k-points, light settings): from 66 s (bands at 9 k-points) to 3.1 min (bands at 12 k-points) on 32 vCPUs, summing to 5.5 min.", "r²SCAN+SOC single point with band energies, 6 runs (20 atoms, 30 k-points): from 35 s (bands at 75 k-points) to 2.2 min (bands at 76 k-points) on 16 vCPUs (Intel Xeon), summing to 7.8 min.", "BoltzTraP2, band interpolation and Boltzmann transport, 3 runs (20 atoms, 9 bands): from 24 s (453 irreducible k-points) to 28 s (709 irreducible k-points) on 4 vCPUs (Intel Xeon), summing to 79 s.", "BoltzTraP2, band interpolation and search for valleys (20 atoms, 9 bands, 264 irreducible k-points): 5 s on 4 vCPUs (Intel Xeon).", "Together these used 6.3 vCPU-hours."]}}